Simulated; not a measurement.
{"formula": "Fe4OF6", "space_group": "P4_2/nmc", "property": "band gap", "method": {"name": "HSE06, without phonons or spin–orbit coupling", "program": "dft", "known_error": "In our tests on 44 magnetic insulators of 3d metals, HSE06 missed the measured gap, mostly an edge of absorption, by 0.7 eV on average, and was usually too wide."}, "notes": ["Excitations within a partly filled d shell can absorb light far below this gap.", "Coordinates of k are in the reciprocal axes of the conventional cell.", "The remaining notes are on the crystal's structure and ground state.", "r²SCAN+U can choose the wrong magnetic order, or give one to a crystal that really has none."], "caution": "The crystal's structure or ground state is in some doubt; see the notes after the results.", "structure": {"origin_choice": 2, "cell": {"a": 6.985, "c": 5.1}, "sites": [["Fe", "8g", 0.25, 0.0012, 0.0493], ["O", "2a", 0.75, 0.25, 0.75], ["F", "4d", 0.25, 0.25, 0.309], ["F", "8f", 0.5434, 0.4566, 0.25]], "relaxed_in": "r²SCAN+U (U = 2.5 eV on Fe)", "starting_structure": "a calculated one from the Materials Project"}, "values": {"band_gap_eV": 3.11, "gap_type": "direct", "valence_top_at": "Γ", "conduction_bottom_at": "Γ", "least_direct_gap_eV": 3.11, "sizes_of_the_largest_moments_within_atomic_spheres_μB": {"Fe": 3.46}}, "ground_state": {"method": "r²SCAN+U", "program": "dft", "energy_above_hull_meV_per_atom": 64, "band_gap_eV": 2.42, "magnetic_order": "antiferromagnetic"}, "notes_on_the_results": {"notes": ["The valence bands are as high at a point near k = (0.01, 0.01, 0.38), to within 0.01 eV.", "The remaining notes are on the crystal's structure and ground state.", "Started from a learned potential's guess instead, DFT relaxes the crystal into another form, with space group P4_2/nmc and 11.76 Å³ per atom, which is 23 meV per atom lower, and which the energy above the hull doesn't count.", "The lowest calculated mixture of competing phases rests on the fitted energy of Fe, with which that metal's compounds are usually off by 0.1 eV for each of its atoms, and seldom by over 0.3. Alloys and other metal-rich compounds of Fe are left out in r²SCAN+U, and one of them might lower the mixture."]}, "run_times": {"this_property": ["HSE06 single point with band energies (22 atoms, 36 k-points, bands at 6 k-points, spin-polarised): 62 s on 16 vCPUs (AMD EPYC)."]}}